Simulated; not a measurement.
{"material": "amorphous SiO₂/largely crystalline HfO₂ with an oxide layer of 75% Li and 25% Sr", "family": "dipole layers between amorphous silica and largely crystalline hafnia", "design": {"dopant": "Sr", "codopant": "Li", "share": 75}, "added_cations_1e14_per_cm2": {"Li": 5.44, "Sr": 1.81}, "method": "Learned potentials made this structure. NEP89 quenched the two films, and PET-MAD relaxed them, and then, with every mass set to 25 u, melted the middle of the stack at 5000 K, held it at 3200 K for 4.5 ps, cooled it to 1400 K in 9 ps and then to 100 K, and relaxed it. r²SCAN at 500 eV (PAW, Γ point, dipole correction) then relaxed it for up to 12 steps, towards 0.12 eV/Å. Atoms tagged 0 stayed where the potentials put them, and those tagged 2 moved as one body. The undoped stacks' and crystalline oxides' values were calculated beforehand in the DFT code, with the same PAW files. A threshold shift is the vacuum step of a blank, which is the same stack with a layer of HfO₂, less this stack's.", "check_against_measurements": "This method missed its check: for six elements, differences between mean shifts were 0.32 V off, where 0.25 was allowed and predicting no change gives 0.44. That supports a large change's direction, and not its size. The other quantities are unchecked. No measured shift was compared for Li. Measured with Sr alone, in other stacks: the most negative of five caps of unknown dose (Kirsch et al., Applied Physics Letters, 2008), whose shifts were 0.25 to 0.6 V in size (Sivasubramani et al., VLSI Symposium 2007).", "limits": "There is no silicon channel, gate metal or fixed charge, and the layer was put at the interface by hand. The potentials have no explicit long-range electrostatics. PET-MAD's energies favour large dipoles more than r²SCAN's do, so it probably exaggerates differences between layers. The slab's free faces can set its gap. The melt's height is fixed by an assumed volume for each oxide, which the added thickness mostly repeats.", "note": "This is one small glass. Its step scatters from glass to glass by 0.6 to 1.2 V, depending on the layer, so only the mean of many is a prediction. A state's shares are as the DFT code divides it among the atoms, and another division would give other shares.", "zero_of_the_shifts": "The blank only adds HfO₂ to HfO₂, which should shift nothing, yet its vacuum step lies 0.26 ± 0.05 V from that of the stack with no layer, for an unknown cause. So the zero of these shifts is unsure by about that much, and those from the blank were mostly more negative than the measured ones.", "threshold_shift_of_all_cells_V": {"mean": -1.035, "standard_error": 0.076, "cells": 128, "mean_from_the_stack_with_no_layer": -0.77}, "r2SCAN": {"vacuum_step_hafnia_less_silica_eV": -0.586, "slab_gap_eV": 4.485, "highest_filled_state_shares": {"O": 0.95, "Si": 0.0, "Hf": 0.05, "Li": 0.0, "Sr": 0.0}, "lowest_empty_state_shares": {"O": 0.4, "Si": 0.0, "Hf": 0.59, "Li": 0.0, "Sr": 0.0}, "threshold_shift_V": -0.38, "largest_force_left_eV_per_angstrom": 0.1, "dopants": {"Li": {"effective_coordination_number": 3.16, "oxygen_bond_angstrom": 1.998, "share_of_its_oxygens_on_Si": 0.43, "share_of_its_oxygens_on_Hf": 0.9}, "Sr": {"effective_coordination_number": 5.85, "oxygen_bond_angstrom": 2.538, "share_of_its_oxygens_on_Si": 0.57, "share_of_its_oxygens_on_Hf": 0.93}}, "Si_O_Si_bridges": 35, "oxygens_on_one_Si": 26, "O_O_bonds": 0}, "HSE06_on_that_structure": {"vacuum_step_hafnia_less_silica_eV": -0.678, "slab_gap_eV": 5.529}, "structure_from_the_learned_potentials": {"cell_angstrom": [10.5, 10.5, 28.0], "elements": "O Si Si Si O O O Si O O O O O O O Si O O Si Si O O Si O O Si O O Si O Si O Si O Si O O O Si O O O O O Si Si O O O Si O O O O Si O O Si O O O O O Si O Si O Si Si Si O O O O Hf O O O Hf Hf O Hf O Hf Hf O O Hf O O O O Hf O O O O Hf Hf O O O Hf O O Hf O O O O Hf O Hf Hf O O Hf Hf Hf O O O O O O O O O Hf O O Hf Hf Hf Hf O O O O Hf O O O O Li O O Li Li O Li Sr Li O Sr O Li", "tags": "0001010110010101001110110111000101111000000100001001010101111010110001011212121111122222121211121222222211212221121212112122121111212212112221111111111111111", "positions_angstrom": [[7.743, 0.365, 5.704], [9.655, 6.299, 8.323], [7.18, 1.645, 6.58], [10.253, 7.053, 11.015], [1.966, 5.513, 5.907], [2.831, 4.037, 9.841], [10.245, 7.582, 7.538], [1.89, 9.048, 10.363], [1.778, 0.042, 11.024], [6.762, 8.245, 5.51], [7.498, 1.3, 8.158], [1.525, 5.019, 13.593], [8.402, 5.485, 7.673], [8.004, 3.611, 14.725], [0.429, 5.288, 8.245], [0.656, 8.878, 15.096], [3.124, 0.401, 6.931], [3.268, 7.054, 7.669], [5.281, 0.85, 15.72], [9.204, 1.609, 12.295], [0.763, 5.838, 11.053], [9.973, 4.476, 5.953], [4.28, 7.18, 11.216], [7.377, 8.595, 13.324], [5.882, 6.712, 7.498], [1.174, 5.539, 15.068], [9.626, 7.415, 12.446], [7.15, 10.025, 10.251], [1.796, 0.036, 7.801], [5.55, 1.588, 6.38], [4.544, 6.226, 8.256], [0.436, 8.398, 10.449], [3.195, 3.532, 8.347], [9.13, 6.684, 9.832], [4.664, 4.438, 12.671], [9.828, 0.941, 10.911], [7.541, 6.082, 12.415], [1.057, 1.199, 8.695], [6.973, 10.341, 8.706], [4.412, 6.795, 5.371], [4.245, 4.676, 7.873], [9.366, 8.758, 5.519], [4.045, 2.17, 8.456], [5.472, 8.11, 11.693], [7.913, 9.271, 6.099], [8.308, 4.665, 6.276], [7.144, 5.593, 5.472], [2.264, 9.379, 8.846], [8.04, 0.558, 12.786], [2.872, 6.86, 6.091], [5.365, 10.351, 8.348], [4.822, 6.536, 9.812], [7.734, 9.245, 7.748], [2.942, 8.071, 11.075], [6.051, 6.814, 5.886], [8.538, 3.022, 11.885], [7.751, 3.126, 6.25], [8.255, 7.252, 13.307], [10.188, 1.875, 13.587], [8.426, 6.708, 14.837], [2.303, 5.588, 16.258], [1.903, 3.441, 7.335], [5.528, 4.545, 14.015], [0.908, 4.65, 6.812], [3.905, 5.837, 12.118], [7.928, 7.136, 16.348], [0.64, 10.018, 6.83], [0.274, 8.526, 6.339], [4.538, 0.976, 7.498], [0.819, 1.242, 10.357], [1.712, 7.989, 5.701], [1.896, 9.826, 14.721], [1.107, 3.961, 18.927], [2.284, 5.754, 20.808], [0.368, 2.247, 18.4], [10.257, 2.258, 20.601], [4.309, 4.187, 17.775], [2.285, 9.254, 20.811], [9.675, 2.725, 15.417], [5.401, 5.733, 18.424], [5.887, 2.148, 16.549], [4.984, 2.404, 18.424], [0.976, 7.545, 18.916], [3.751, 9.253, 22.208], [6.415, 0.51, 21.106], [7.53, 2.261, 20.809], [5.002, 5.759, 20.624], [6.415, 7.508, 21.107], [3.239, 1.551, 18.078], [5.046, 0.507, 22.581], [10.465, 4.636, 15.667], [7.861, 4.01, 22.625], [10.113, 9.096, 18.47], [6.46, 4.028, 19.038], [6.063, 0.334, 14.393], [7.528, 9.26, 20.812], [0.901, 1.819, 16.478], [3.75, 2.252, 22.208], [9.007, 2.258, 22.189], [10.3, 7.508, 22.556], [7.859, 0.511, 22.624], [10.256, 5.757, 20.601], [3.749, 5.753, 22.206], [5.002, 9.258, 20.625], [3.476, 3.358, 12.606], [2.382, 0.343, 16.689], [2.602, 7.502, 22.625], [8.467, 10.106, 18.212], [2.603, 4.003, 22.624], [5.046, 7.504, 22.582], [1.171, 0.503, 21.089], [9.104, 7.35, 17.475], [2.187, 7.364, 17.34], [1.17, 4.003, 21.086], [3.708, 6.805, 18.376], [2.602, 0.503, 22.629], [6.278, 9.994, 12.044], [9.007, 5.757, 22.189], [7.362, 4.179, 12.955], [0.984, 7.261, 15.151], [10.301, 4.005, 22.557], [7.318, 8.655, 16.19], [10.298, 0.508, 22.557], [5.046, 4.007, 22.583], [6.325, 7.615, 18.977], [5.003, 2.26, 20.626], [6.219, 0.71, 19.009], [9.77, 9.227, 14.431], [6.606, 9.43, 18.118], [6.887, 5.98, 16.901], [2.285, 2.252, 20.811], [1.92, 4.36, 11.637], [1.17, 7.504, 21.087], [9.006, 9.258, 22.189], [8.004, 10.106, 14.729], [7.529, 5.758, 20.81], [9.205, 2.88, 17.619], [0.612, 9.223, 16.726], [7.86, 7.508, 22.623], [6.415, 4.009, 21.107], [10.256, 9.258, 20.601], [8.56, 1.076, 15.831], [0.814, 0.301, 18.897], [3.038, 9.141, 17.479], [3.665, 8.877, 19.239], [5.333, 10.145, 16.795], [3.721, 1.129, 15.36], [4.839, 2.332, 10.969], [7.855, 1.535, 17.551], [1.22, 2.544, 11.211], [2.511, 4.31, 17.609], [2.722, 1.047, 13.131], [7.022, 6.736, 10.618], [5.798, 3.917, 11.611], [9.058, 5.14, 18.528], [4.801, 0.655, 11.815], [6.293, 3.961, 15.711]]}, "structure_after_r2SCAN": {"cell_angstrom": [10.5, 10.5, 28.0], "elements": "O Si Si Si O O O Si O O O O O O O Si O O Si Si O O Si O O Si O O Si O Si O Si O Si O O O Si O O O O O Si Si O O O Si O O O O Si O O Si O O O O O Si O Si O Si Si Si O O O O Hf O O O Hf Hf O Hf O Hf Hf O O Hf O O O O Hf O O O O Hf Hf O O O Hf O O Hf O O O O Hf O Hf Hf O O Hf Hf Hf O O O O O O O O O Hf O O Hf Hf Hf Hf O O O O Hf O O O O Li O O Li Li O Li Sr Li O Sr O Li", "tags": "0001010110010101001110110111000101111000000100001001010101111010110001011212121111122222121211121222222211212221121212112122121111212212112221111111111111111", "positions_angstrom": [[7.743, 0.365, 5.704], [9.655, 6.299, 8.323], [7.18, 1.645, 6.58], [10.354, 7.023, 10.952], [1.966, 5.513, 5.907], [2.876, 3.976, 9.854], [10.245, 7.582, 7.538], [1.889, 9.067, 10.368], [1.79, 0.067, 11.009], [6.762, 8.245, 5.51], [7.498, 1.3, 8.158], [1.292, 4.861, 13.488], [8.402, 5.485, 7.673], [8.047, 3.448, 14.557], [0.429, 5.288, 8.245], [0.75, 8.705, 14.934], [3.124, 0.401, 6.931], [3.268, 7.054, 7.669], [5.357, 0.582, 15.571], [9.19, 1.521, 12.2], [0.952, 5.891, 10.865], [9.973, 4.476, 5.953], [4.248, 7.167, 11.225], [7.51, 8.461, 13.13], [5.882, 6.712, 7.498], [1.116, 5.373, 14.994], [9.774, 7.172, 12.427], [7.13, 9.994, 10.24], [1.796, 0.036, 7.801], [5.55, 1.588, 6.38], [4.544, 6.226, 8.256], [0.418, 8.451, 10.467], [3.195, 3.532, 8.347], [9.169, 6.678, 9.83], [4.649, 4.394, 12.638], [9.809, 0.853, 10.823], [7.571, 5.985, 12.231], [1.057, 1.199, 8.695], [6.973, 10.341, 8.706], [4.412, 6.795, 5.371], [4.245, 4.676, 7.873], [9.366, 8.758, 5.519], [4.045, 2.17, 8.456], [5.425, 8.102, 11.718], [7.913, 9.271, 6.099], [8.308, 4.665, 6.276], [7.144, 5.593, 5.472], [2.264, 9.379, 8.846], [8.053, 0.471, 12.72], [2.872, 6.86, 6.091], [5.365, 10.351, 8.348], [4.803, 6.546, 9.811], [7.734, 9.245, 7.748], [2.918, 8.068, 11.075], [6.051, 6.814, 5.886], [8.5, 2.916, 11.765], [7.751, 3.126, 6.25], [8.332, 7.096, 13.157], [10.22, 1.767, 13.458], [8.495, 6.494, 14.657], [2.374, 5.325, 16.043], [1.903, 3.441, 7.335], [5.564, 4.486, 13.951], [0.908, 4.65, 6.812], [3.899, 5.818, 12.121], [8.042, 6.916, 16.172], [0.64, 10.018, 6.83], [0.274, 8.526, 6.339], [4.538, 0.976, 7.498], [0.793, 1.223, 10.329], [1.712, 7.989, 5.701], [1.999, 9.614, 14.52], [1.266, 3.701, 18.701], [2.475, 5.496, 20.592], [0.478, 2.0, 18.218], [10.448, 2.001, 20.386], [4.455, 3.954, 17.565], [2.476, 8.997, 20.595], [9.69, 2.562, 15.303], [5.586, 5.465, 18.234], [5.979, 1.897, 16.343], [5.132, 2.167, 18.227], [1.128, 7.269, 18.686], [3.942, 8.995, 21.993], [6.606, 0.252, 20.891], [7.722, 2.003, 20.593], [5.194, 5.502, 20.409], [6.606, 7.25, 20.891], [3.387, 1.316, 17.89], [5.237, 0.249, 22.365], [10.432, 4.519, 15.714], [8.052, 3.752, 22.41], [10.263, 8.851, 18.272], [6.611, 3.756, 18.824], [6.105, 0.036, 14.234], [7.719, 9.002, 20.596], [1.002, 1.643, 16.274], [3.942, 1.995, 21.993], [9.199, 2.001, 21.974], [10.491, 7.251, 22.34], [8.05, 0.253, 22.408], [10.447, 5.5, 20.386], [3.941, 5.496, 21.991], [5.194, 9.001, 20.41], [3.421, 3.362, 12.625], [2.452, 0.115, 16.543], [2.794, 7.245, 22.409], [8.633, 9.867, 18.027], [2.794, 3.746, 22.409], [5.237, 7.247, 22.366], [1.362, 0.246, 20.874], [9.242, 7.164, 17.264], [2.382, 7.081, 17.16], [1.362, 3.745, 20.871], [3.914, 6.583, 18.169], [2.793, 0.245, 22.414], [6.225, 9.979, 12.041], [9.199, 5.499, 21.973], [7.358, 4.102, 12.828], [1.037, 7.084, 15.069], [10.492, 3.747, 22.342], [7.424, 8.43, 16.016], [10.489, 0.25, 22.341], [5.237, 3.749, 22.367], [6.516, 7.36, 18.775], [5.195, 2.002, 20.41], [6.416, 0.487, 18.796], [9.866, 9.057, 14.259], [6.772, 9.185, 17.938], [7.041, 5.737, 16.719], [2.476, 1.994, 20.595], [1.886, 4.32, 11.6], [1.361, 7.247, 20.871], [9.198, 9.0, 21.973], [8.113, 9.906, 14.582], [7.721, 5.501, 20.594], [9.302, 2.642, 17.481], [0.684, 9.13, 16.532], [8.052, 7.25, 22.408], [6.606, 3.751, 20.892], [10.447, 9.0, 20.386], [8.6, 0.905, 15.678], [1.008, 0.063, 18.678], [3.131, 8.894, 17.257], [3.845, 8.636, 19.005], [5.454, 9.892, 16.653], [3.809, 0.877, 15.218], [4.759, 2.315, 10.837], [7.976, 1.281, 17.467], [1.128, 2.556, 11.148], [2.646, 3.937, 17.289], [2.678, 1.037, 13.101], [7.009, 6.853, 10.567], [5.741, 3.844, 11.551], [9.364, 4.945, 18.256], [4.783, 0.671, 11.759], [6.359, 3.744, 15.572]]}, "run_times": ["melt and quench of 2 cells with the learned potential PET-MAD, 64 runs (157 atoms): 3,216 to 5,076 s each on 4 vCPUs (AMD EPYC).", "r²SCAN relaxation, 128 runs (157 atoms): 80 to 782 s each on 16 vCPUs (AMD EPYC, Intel Xeon).", "HSE06 single point, 4 runs (157 atoms): 375 to 654 s each on 16 vCPUs (AMD EPYC)."]}